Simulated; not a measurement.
{"formula": "RhAu2Zn5", "space_group": "I4/mmm", "property": "Mössbauer parameters", "of": {"nucleus": "197Au"}, "method": {"name": "r²SCAN", "program": "dft", "known_error": "Those of linear gold(I) were 11 to 38% too small, and those of square-planar gold(III) up to 1.9 mm/s off, most of all where the measured one is near zero."}, "notes": ["Spin–orbit coupling is left out, which can move the gradients at and beside Au. In our tests it moved some heavy elements' by next to nothing, and Bi's in Bi₂Se₃ by over half."], "values": {"sites": {"Au": {"isomer_shift_mm_per_s": null, "quadrupole_splitting_mm_per_s": 0.88, "Vzz_1e21_V_per_m2": 8.29, "asymmetry": 0, "Vzz_axis": "along c"}}}, "structure": {"cell": {"a": 4.012, "c": 14.533}, "sites": [["Rh", "2a", 0, 0, 0], ["Au", "4e", 0, 0, 0.2399], ["Zn", "2b", 0, 0, 0.5], ["Zn", "8g", 0, 0.5, 0.1182]], "relaxed_in": "r²SCAN", "starting_structure": "a calculated one from the Alexandria database"}, "ground_state": {"method": "r²SCAN", "program": "dft", "energy_above_hull_meV_per_atom": 34, "magnetic_order": "none"}, "notes_on_the_results": {"notes": ["The parameters are for atoms at rest. Velocities are for the γ ray of 77.3 keV. The splitting has the sign of eQVzz, for the ground level's tabulated quadrupole moment Q of +547 mb (Stone, IAEA, INDC(NDS)-0833, 2021).", "At Au the isomer shift comes out as +1.61 mm/s.", "By Löwdin's projections in the DFT code, Au's d orbitals hold 9.77 electrons, and dxy + dx²−y² − (dxz + dyz)/2 − dz² is −0.01, with z along the axis of Vzz. These counts move charge from anions to cations, so they compare only between sites with like neighbours, and to about 0.03 electron. A positive imbalance makes Vzz more positive, but uneven p orbitals, which aren't counted, often outweigh it.", "The isomer shift is against a source in Pt, from the density at the nucleus by a straight line that is fitted to the measured shifts of 12 sites. It misses those by nearly a fifth of their range, so the shift isn't given as a value."]}, "run_times": {"this_property": ["r²SCAN single point with electric field gradients (8 atoms, 3,200 k-points): 75 s on 4 vCPUs (Intel Xeon).", "r²SCAN single point with electric field gradients on a coarser k-mesh as a check (8 atoms, 1,728 k-points): 56 s on 4 vCPUs (Intel Xeon).", "r²SCAN single point (8 atoms, 800 k-points): 24 s on 4 vCPUs (AMD EPYC).", "Together these used 10 vCPU-minutes."]}}